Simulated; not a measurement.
{"formula": "SrIrAs2", "space_group": "Cmcm", "property": "orbital make-up of the electronic states", "method": {"name": "r²SCAN, with Löwdin's projections of the states", "program": "our DFT code", "known_error": "In our tests on 61 crystals, our DFT code and VASP agreed within 0.05 eV on a centre and 1 point on a share nine times in ten, but another choice of orbitals often changes a share by 10 to 60% of itself, and typically moves a centre by 0.1 eV, or by 0.3 for an early metal's d and 0.7 for a metal's p."}, "notes": ["Our DFT code projects the states on free atoms' orbitals, made orthogonal by Löwdin's method, and our own script averages over energy, so counts and shares are approximate.", "A shell's centre is the mean energy of the middle 80% of its filled states, over all its element's atoms, and its marks are the means around their 10% and 90% points. Its count includes its share of the bonds, so a formally empty shell has one too.", "Energies are from the Fermi level, and states are counted down to −12 eV, or −17 for As 4s and As 4p. A shell may have gaps between its marks, so its centre is a mean and needn't be a level. Weight in a distant band can pull a mark far out, and the centre too.", "Densities of states are of both spins, and are converged to about 5%, except beside narrow peaks and in dips. Those at the Fermi level are averaged over about 0.1 eV, so beside a steep edge they take in its tail.", "The rest of the states lies in shells that aren't named, such as most elements' outer s, or in no orbital, as between the atoms. Most metals' empty p shells aren't projected on, so their neighbours' counts and shares take in part of that weight.", "The empty d shell of Sr is projected on for the shares, and not for the counts.", "The d shell of Sr is wide enough to take in part of the neighbours' states, so its weight at the Fermi level can be too high.", "These states are calculated without spin–orbit coupling, which would split Ir 5d."], "values": {"filled_shells": {"Ir 5d": {"electrons_per_atom": 8.1, "centre_eV": -3.15, "lower_mark_eV": -5.5, "upper_mark_eV": -1.1}, "As 4s": {"electrons_per_atom": 1.7, "centre_eV": -11.53, "lower_mark_eV": -13.0, "upper_mark_eV": -5.9}, "As 4p": {"electrons_per_atom": 3.8, "centre_eV": -3.77, "lower_mark_eV": -6.6, "upper_mark_eV": -0.9}}, "states_at_the_fermi_level_per_eV_per_atom": 0.4, "mean_states_per_eV_per_atom_in_ranges_from_the_fermi_level": {"−1.5 to 0 eV": 0.53, "−0.3 to 0 eV": 0.39, "0 to 0.3 eV": 0.44, "0 to 1.5 eV": 0.33}, "shares_at_the_fermi_level_percent": {"As 4p": 43, "Ir 5d": 31, "Sr 4d": 13, "As 4s": 5, "the rest": 7}, "states_at_the_fermi_level_per_eV_per_atom_of_its_element": {"Sr 4d": 0.21, "Ir 5d": 0.5, "As 4s": 0.04, "As 4p": 0.34}}, "structure": {"cell": {"a": 4.457, "b": 16.787, "c": 4.58}, "sites": [["Sr", "4c", 0, 0.1057, 0.25], ["Ir", "4c", 0, 0.313, 0.25], ["As", "4c", 0, 0.4578, 0.25], ["As", "4c", 0, 0.7467, 0.25]], "relaxed_in": "r²SCAN", "starting_structure": "a calculated one from the Alexandria database"}, "ground_state": {"method": "r²SCAN", "program": "our DFT code", "energy_above_hull_meV_per_atom": 52, "magnetic_order": "none"}, "notes_on_the_results": {"notes": ["Within 1.5 eV of the Fermi level the density of states, per eV and atom and averaged over about 0.1 eV, is highest (0.70) at −1.00 eV. Within 1.5 eV of the Fermi level it is lowest (0.23) at +1.20 eV."]}, "run_times": {"this_property": ["Our DFT code, r²SCAN single point with density of states, 2 runs (8 atoms, 8×8×8 k-mesh, 3,150-point k-mesh for the density of states): 25 to 45 s each on 16 vCPUs (AMD EPYC).", "Of these, the runs added for the analysis of the shells (methods run: r²SCAN) used 12 vCPU-minutes.", "Of these, the runs added for the analysis of the Fermi level (methods run: r²SCAN) used 6.7 vCPU-minutes.", "A calculation may also rest on runs that weren't added for it."]}}